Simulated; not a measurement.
{"formula": "Ba4Ta2O9", "space_group": "P6_3/m", "property": "point defect", "of": {"defect": "K on Ba's site", "site": ["Ba", "4f", "1/3", "2/3", 0.1336]}, "method": {"name": "HSE06 supercell at one k-point, with the atoms held where r²SCAN left them after a search in PBEsol, and corrected for its size", "program": "VASP 6.6.1, with our DFT code for the band gap and the permittivities, and pydefect 0.10.1 for the correction", "known_error": "Only two deep acceptors' levels were checked, which were 0.06 and 0.13 eV deeper than measured."}, "notes": ["Charges from +1 to −1 were calculated, in a supercell of 90 atoms whose images lie 10.6 Å apart. There, at one mean-value k-point, away from Γ, VASP relaxed twelve defect structures with PBEsol, and then, with r²SCAN, the best at each charge that the defect held. A relaxation stops, often at its first step in the second functional, once it is predicted to gain under 4 meV more in the first or 8 meV in the second, and that gain is counted. One that runs out of steps may have up to 50 meV left. The size correction (after Kumagai and Oba) uses a static permittivity of 13.6 to 18.7 by axis. Of three sites it is on the one that is lowest at a charge of −1, by 0.32 and 0.37 eV in PBEsol. Its other charges were started only there, and on another site its levels may differ.", "VASP then ran HSE06 on three of the defect's structures and on the perfect cell, with the atoms held. Those are the states that were stable in r²SCAN or might become so, and the hybrid hasn't tested any other charge. The valence-band top is the perfect cell's highest level, moved by r²SCAN's step from its k-point to the true top, and the gap of 5.6 eV is HSE06's by our DFT code. These values leave out spin–orbit coupling, which hardly changes the ground state's gap.", "This K has no valence electron left to give once the defect's charge is −1, so at +1 the further holes are on the host's atoms. Only the nearest neighbours are listed, so longer bonds may be left out.", "In such a compound of Ta, HSE06's gap may be too wide as well as too narrow, and the levels' depths err with it.", "The remaining notes are on the crystal's structure and ground state.", "In a wide-gap oxide of Ti, V, Nb, Ta, Mo or W, the gap in r²SCAN is typically 0 to 15% below the measured edge of absorption, by our tests."], "caution": "Some of these results are doubtful; see the notes after them.", "structure": {"cell": {"a": 6.095, "c": 16.528}, "sites": [["Ba", "2a", 0, 0, 0.25], ["Ba", "2b", 0, 0, 0], ["Ba", "4f", "1/3", "2/3", 0.1336], ["Ta", "4f", "1/3", "2/3", 0.6596], ["O", "6h", 0.4738, 0.046, 0.25], ["O", "12i", 0.1089, 0.3562, 0.6084]], "relaxed_in": "r²SCAN", "starting_structure": "a calculated one from the Materials Project"}, "values": {"host_band_gap_eV": 5.59, "stable_charges": [1, -1], "transition_levels": [{"charges": "+1/-1", "above_valence_band_eV": 1.05, "below_conduction_band_eV": 4.54}]}, "ground_state": {"method": "r²SCAN", "program": "our DFT code", "energy_above_hull_meV_per_atom": 0, "magnetic_order": "none"}, "notes_on_the_results": {"notes": ["As the Fermi level rises through the gap, the defect's charge goes from +1 to −1. (+1/−1) lies 1.05 eV above the valence-band top and 4.54 eV below the conduction-band bottom. It takes more than one electron at once (negative U), and there the charge 0 lies 0.24 eV higher.", "Counting from the valence-band top, the study from r²SCAN's energies, in the same gap, has (+1/−1) at 1.04 eV.", "At a charge of −1, it has 6 O at 2.77 to 2.92 Å, where Ba had 6 O at 2.66 to 2.79 Å. At a charge of +1, it has 6 O at 2.62 to 3.14 Å, where Ba had 6 O at 2.66 to 2.79 Å (of which 1 O is now 3.26 Å away), and lies 0.7 Å off the site, and 2 O atoms have moved 1.0 Å off their sites, and two O have formed a bond of 1.53 Å.", "At a charge of +1, HSE06 leaves a force of 1.0 eV/Å, net of any in the perfect cell, on an atom, so that state might gain up to some tenths of an eV by relaxing.", "The remaining notes are on the crystal's structure and ground state.", "The crystal's relaxation began in space group P2_1/c with 60 atoms in the primitive cell, and ended within 0.03 Å of the higher symmetry of space group P6_3/m."]}, "run_times": {"this_property": ["Our DFT code, HSE06 single point with band energies (30 atoms, 18 k-points, bands at 1 k-point): 2.2 min on 16 vCPUs (AMD EPYC).", "Our DFT code, r²SCAN single point with band energies (30 atoms, 50 k-points, bands at 4 k-points): 20 s on 4 vCPUs (AMD EPYC).", "Our DFT code, r²SCAN DFPT Γ-point phonons, permittivity and Born charges with their ground state (30 atoms, 32 k-points, further k-points of its own for the field's response): 2.1 min on 16 vCPUs (AMD EPYC).", "pydefect, finite-size charge corrections, 13 runs: 2 to 4 s each on 4 vCPUs (AMD EPYC), summing to 40 s.", "Its runs, timed or not, include those on the perfect crystal, and the semilocal search for the defect's structures."]}}